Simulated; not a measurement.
{"formula": "MoSe4Cl", "space_group": "P-1", "property": "relaxed structure and formation energy", "method": {"name": "r²SCAN+rVV10", "program": "dft", "known_error": "On crystals of molecules or chains in our tests, it missed measured formation enthalpies by 0.07 eV per atom and volumes by 3% on average. Its competing phases and elements may have used any of our builds. Put on one zero, their energies agreed within 0.13 meV per atom in nine of ten, but about one magnetic run in fifty ended in another state."}, "notes": ["The hull is built from a list of measured and predicted phases of these elements, in the same method. Most of those were relaxed by a learned potential and then loosely by DFT, which in a few left the potential's cell as it was.", "In our tests the cohesive energies of 22 transition metals missed by 0.4 eV per atom on average, and a compound carries its elements' errors in proportion.", "A label such as Se1 counts that element's sites, in the structure's order.", "The formation energy is relative to bcc Mo, trigonal Se and Cl₂ molecules.", "Our list of phases has no other structure of this formula, so none was compared.", "The gap in r²SCAN+rVV10 is typically 20 to 30% too narrow, by our tests."], "values": {"formation_energy_eV_per_atom": -0.517, "energy_above_hull_meV_per_atom": 18, "cohesive_energy_eV_per_atom": 3.54, "band_gap_eV": 1.32, "gap_is_direct": false, "least_direct_gap_eV": 1.61, "density_g_per_cm3": 5.12, "volume_Å3_per_atom": 24.16, "magnetic_order": "none", "dimensions_of_bonding": 1, "is_polar": false, "nearest_neighbours_Å": {"Se–Se": 2.31, "Mo–Se": 2.54, "Se–Cl": 2.58}, "neighbours": {"Mo": "8 Se (4 at 2.54, 2 at 2.62 and 2 at 2.67 Å) and 1 Mo at 2.82 Å", "Se1": "1 Se at 2.47 Å and 2 Mo at 2.54 Å", "Se2": "1 Se at 2.47 Å, 2 Mo at 2.54 Å and 1 Cl at 2.58 Å", "Se3": "1 Se at 2.31 Å and 2 Mo at 2.67 Å", "Se4": "1 Se at 2.31 Å and 2 Mo at 2.62 Å", "Cl": "1 Se at 2.58 Å"}, "lowest_mixture_of_other_formulas": [{"formula": "Mo3Se7Cl4", "space_group": "P2_1/c", "share_of_atoms": 0.583, "formation_energy_eV_per_atom": -0.756, "structure_is_by_analogy": true}, {"formula": "Se", "share_of_atoms": 0.292}, {"formula": "MoSe2", "space_group": "R3m", "share_of_atoms": 0.125, "formation_energy_eV_per_atom": -0.754, "structure_is_from": "the Materials Project"}], "energy_above_that_mixture_meV_per_atom": 18}, "structure": {"cell": {"a": 6.385, "b": 7.453, "c": 8.005, "alpha": 56.06, "beta": 66.56, "gamma": 76.22}, "sites": [["Mo", "2i", 0.2205, 0.0012, 0], ["Se", "2i", 0.0198, 0.6595, 0.1537], ["Se", "2i", 0.1303, 0.131, 0.6671], ["Se", "2i", 0.3933, 0.2042, 0.104], ["Se", "2i", 0.4567, 0.7113, 0.2457], ["Cl", "2i", 0.2566, 0.8087, 0.6084]], "relaxed_in": "r²SCAN+rVV10", "before_relaxation": {"source": "a calculated one from the Open Quantum Materials Database", "space_group": "P-1", "cell": {"a": 6.437, "b": 8.085, "c": 8.098, "alpha": 61, "beta": 66.62, "gamma": 75.61}, "sites": [["Mo", "2i", 0.221, 0.0003, 0], ["Se", "2i", 0.0164, 0.6998, 0.1556], ["Se", "2i", 0.1322, 0.0771, 0.6871], ["Se", "2i", 0.3918, 0.2072, 0.0881], ["Se", "2i", 0.4544, 0.7609, 0.2405], ["Cl", "2i", 0.2601, 0.7764, 0.6219]]}}, "notes_on_the_results": {"notes": ["DFT reaches this structure both by itself and after a learned potential has taken the relaxation's first steps. No distortion of lower symmetry was looked for, except any that an order of spins or orbitals brings, so the crystal may be unstable against one.", "The strongest bonds, judged by their lengths, form chains, and the shortest contact between those is Se–Cl at 3.09 Å.", "No moments survive from a start with parallel spins.", "The band gap is indirect, from the zone-boundary point k = (0, 0.5, 0) to a point near k = (0.39, 0.13, 0.69). The least direct gap lies at a point near k = (0.23, 0.07, 0.61). Here k is in the reciprocal axes of the conventional cell."]}, "run_times": {"relaxation_and_ground_state": ["The learned potential PET-MAD, first guess at the structure, which DFT may not use (12 atoms): 11 s on 4 vCPUs (AMD EPYC).", "r²SCAN+rVV10 single point, 2 runs (12 atoms, 36 k-points, spin-polarised): 8 to 10 s each on 16 vCPUs.", "r²SCAN+rVV10 relaxation, 4 runs (12 atoms): from 8 s (3×3×3 k-mesh, 2 steps) to 32 s (36 k-points, 16 steps) on 16 vCPUs (Intel Xeon), summing to 79 s.", "r²SCAN+rVV10 single point with band energies, 3 runs (12 atoms, 36 k-points): from 8 s (bands at 30 k-points) to 20 s (bands at 141 k-points) on 16 vCPUs, summing to 39 s.", "Together these used 37 vCPU-minutes."]}}